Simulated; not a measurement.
{"formula": "SrGa6", "space_group": "P4/mmm", "property": "relaxed structure and formation energy", "method": {"name": "r²SCAN", "program": "dft", "known_error": "On alloys and other crystals with few anions or none in our tests, it missed measured formation enthalpies by 0.05 eV per atom and volumes by 1.5% on average. Its competing phases and elements may have used any of our builds. Put on one zero, their energies agreed within 0.13 meV per atom in nine of ten, but about one magnetic run in fifty ended in another state."}, "notes": ["The hull is built from a list of measured and predicted phases of these elements, in the same method. Most of those were relaxed by a learned potential and then loosely by DFT, which in a few left the potential's cell as it was.", "The states at the Fermi level are averaged over about 0.1 eV.", "A label such as Ga1 counts that element's sites, in the structure's order.", "The formation energy is relative to fcc Sr (ferromagnetic in r²SCAN, unlike the real metal; the moments lower that metal by about 8 meV per Sr atom) and α-Ga.", "Our list of phases has no other structure of this formula, so none was compared."], "values": {"formation_energy_eV_per_atom": -0.299, "energy_above_hull_meV_per_atom": 43, "cohesive_energy_eV_per_atom": 2.99, "band_gap_eV": 0.0, "states_at_fermi_level_per_eV_per_atom": 0.3, "unenhanced_sommerfeld_coefficient_mJ_per_K2_per_mol_of_atoms": 0.7, "density_g_per_cm3": 5.75, "volume_Å3_per_atom": 20.87, "magnetic_order": "none", "dimensions_of_bonding": 3, "is_polar": false, "nearest_neighbours_Å": {"Ga–Ga": 2.45, "Sr–Ga": 3.32}, "neighbours": {"Sr": "16 Ga (8 at 3.32 and 8 at 3.43 Å)", "Ga1": "5 Ga (1 at 2.54 and 4 at 2.57 Å) and 4 Sr at 3.32 Å", "Ga2": "7 Ga (1 at 2.45, 2 at 2.57 and 4 at 3.07 Å) and 2 Sr at 3.43 Å"}, "lowest_mixture_of_other_formulas": [{"formula": "SrGa4", "space_group": "I4/mmm", "share_of_atoms": 0.714, "formation_energy_eV_per_atom": -0.479, "structure_is_from": "the Materials Project"}, {"formula": "Ga", "share_of_atoms": 0.286}], "energy_above_that_mixture_meV_per_atom": 43}, "structure": {"cell": {"a": 4.341, "c": 7.754}, "sites": [["Sr", "1a", 0, 0, 0], ["Ga", "2h", 0.5, 0.5, 0.1639], ["Ga", "4i", 0, 0.5, 0.342]], "relaxed_in": "r²SCAN", "before_relaxation": {"source": "a calculated one, made by putting other elements into a structure from the Materials Project or the Crystallography Open Database and relaxing it with the learned potential PET-OMat", "space_group": "P4/nbm", "origin_choice": 2, "cell": {"a": 6.181, "c": 7.934}, "sites": [["Sr", "2c", 0.75, 0.25, 0], ["Ga", "4g", 0.25, 0.25, 0.1623], ["Ga", "8m", 0.0287, 0.9713, 0.3458]]}}, "notes_on_the_results": {"notes": ["DFT reaches this structure both by itself and after a learned potential has taken the relaxation's first steps. No distortion of lower symmetry was looked for, except any that an order of spins or orbitals brings, so the crystal may be unstable against one.", "The crystal's relaxation began in space group P4/nbm with 14 atoms in the primitive cell, and ended within 0.03 Å of the higher symmetry of space group P4/mmm.", "No moments survive from a start with parallel spins."]}, "run_times": {"relaxation_and_ground_state": ["The learned potential PET-MAD, first guess at the structure, which DFT may not use (14 atoms): 11 s on 4 vCPUs (AMD EPYC).", "r²SCAN single point, 9 runs: from 5 s (7 atoms, 216 k-points, light settings) to 19 s (14 atoms, 288 k-points) on 4 vCPUs (Intel Xeon), summing to 1.8 min.", "r²SCAN relaxation (14 atoms, 150 k-points, 7 steps): 21 s on 16 vCPUs (Intel Xeon).", "r²SCAN relaxation, 2 runs: 10 s (7 atoms, 294 k-points, 4 steps) and 14 s (14 atoms, 54 k-points, 6 steps) on 4 vCPUs (Intel Xeon).", "r²SCAN single point with band energies (7 atoms, 294 k-points, bands at 160 k-points): 11 s on 4 vCPUs (Intel Xeon).", "Together these used 16 vCPU-minutes."]}}